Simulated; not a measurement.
{"formula": "Y3Rh2Zn9", "space_group": "Immm", "property": "orbital make-up of the electronic states", "method": {"name": "r²SCAN, with Löwdin's projections of the states", "program": "our DFT code", "known_error": "In our tests on 61 crystals, our DFT code and VASP agreed within 0.05 eV on a centre and 1 point on a share nine times in ten, but another choice of orbitals often changes a share by 10 to 60% of itself, and typically moves a centre by 0.1 eV, or by 0.3 for an early metal's d and 0.7 for a metal's p."}, "notes": ["Our DFT code projects the states on free atoms' orbitals, made orthogonal by Löwdin's method, and our own script averages over energy, so counts and shares are approximate.", "A shell's centre is the mean energy of the middle 80% of its filled states, over all its element's atoms, and its marks are the means around their 10% and 90% points. Its count includes its share of the bonds, so a formally empty shell has one too.", "In our tests against measurement (in arXiv:1505.05245 and arXiv:2007.11150), r²SCAN put the d states of Zn and Cd 1.6 to 3.2 eV too high.", "Energies are from the Fermi level, and states are counted down to −12 eV, or −17 for Y 4d and Zn 3d. A shell may have gaps between its marks, so its centre is a mean and needn't be a level. Weight in a distant band can pull a mark far out, and the centre too.", "Densities of states are of both spins, and are converged to about 5%, except beside narrow peaks and in dips. Those at the Fermi level are averaged over about 0.1 eV, so beside a steep edge they take in its tail.", "The d shell of Y is wide enough to take in part of the neighbours' states, so its weight in the filled states and at the Fermi level can be too high."], "caution": "Some of these results are doubtful; see the notes after them.", "values": {"filled_shells": {"Y 4d": {"electrons_per_atom": 2.6, "centre_eV": -2.25, "lower_mark_eV": -6.2, "upper_mark_eV": -0.3}, "Rh 4d": {"electrons_per_atom": 8.7, "centre_eV": -2.29, "lower_mark_eV": -4.2, "upper_mark_eV": -1.1}, "Zn 3d": {"electrons_per_atom": 10.0, "centre_eV": -7.4, "lower_mark_eV": -7.9, "upper_mark_eV": -6.9}}, "states_at_the_fermi_level_per_eV_per_atom": 0.56, "mean_states_per_eV_per_atom_in_ranges_from_the_fermi_level": {"−1.5 to 0 eV": 0.51, "−0.3 to 0 eV": 0.54, "0 to 0.3 eV": 0.53, "0 to 1.5 eV": 0.45}, "shares_at_the_fermi_level_percent": {"Y 4d": 43, "Rh 4d": 13, "Zn 3d": 2, "the rest": 42}, "states_at_the_fermi_level_per_eV_per_atom_of_its_element": {"Y 4d": 1.13, "Rh 4d": 0.53, "Zn 3d": 0.013}}, "structure": {"cell": {"a": 4.274, "b": 8.913, "c": 12.659}, "sites": [["Y", "2a", 0, 0, 0], ["Y", "4i", 0, 0, 0.3075], ["Rh", "4h", 0, 0.1871, 0.5], ["Zn", "2d", 0.5, 0, 0.5], ["Zn", "8l", 0, 0.2789, 0.1262], ["Zn", "8l", 0, 0.3589, 0.3358]], "relaxed_in": "r²SCAN", "starting_structure": "a calculated one from the Alexandria database"}, "ground_state": {"method": "r²SCAN", "program": "our DFT code", "energy_above_hull_meV_per_atom": 32, "magnetic_order": "none"}, "notes_on_the_results": {"notes": ["Within 1.5 eV of the Fermi level the density of states, per eV and atom and averaged over about 0.1 eV, is highest (0.67) at the lower end of that range. Within 1.5 eV of the Fermi level it is lowest (0.35) at the upper end of that range.", "The rest of the states lies in shells that aren't named, such as most elements' outer s, or in no orbital, as between the atoms. At the Fermi level it is so large that the named shells are a poor description. Most metals' empty p shells aren't projected on, so their neighbours' counts and shares take in part of that weight."]}, "run_times": {"this_property": ["Our DFT code, r²SCAN single point with density of states (14 atoms, 9×9×9 k-mesh, 17×17×17 k-mesh for the density of states): 2.3 min on 16 vCPUs (AMD EPYC)."]}}